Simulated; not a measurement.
{"formula": "NaAlH4", "space_group": "I4_1/a", "property": "lattice thermal conductivity", "of": {"temperature_K": 600}, "method": {"name": "the phonons' Boltzmann equation with three-phonon, four-phonon and isotope scattering, and wave-like tunnelling between branches, on forces from r²SCAN", "program": "The DFT code, phono3py 4.13 and FourPhonon 1.3, with our own scripts for the force constants", "known_error": "In our tests near 300 K, some in PBEsol, crystals that were too anharmonic for this method or had imaginary modes came out at 0.3 to 4 times the measured value."}, "notes": ["Wavevectors q are in the reciprocal axes of the conventional cell.", "The remaining notes are on the crystal's structure and ground state.", "The gap in r²SCAN is typically 20 to 30% too narrow, by our tests."], "caution": "Some of these results are doubtful; see the notes after them.", "values": {"conductivity_W_per_m_K": null}, "structure": {"origin_choice": 2, "cell": {"a": 4.957, "c": 11.052}, "sites": [["Na", "4a", 0, 0.25, 0.125], ["Al", "4b", 0, 0.25, 0.625], ["H", "16f", 0.1403, 0.013, 0.7055]], "relaxed_in": "r²SCAN", "starting_structure": "a measured one from the Crystallography Open Database"}, "ground_state": {"method": "r²SCAN", "program": "dft", "energy_above_hull_meV_per_atom": 0, "magnetic_order": "none"}, "notes_on_the_results": {"notes": ["The conductivity isn't settled, since in displacements as large as thermal motion's at 600 K the cubic forces are 30.2% of the harmonic ones, and we trust force constants of the lattice at rest only up to 30%. The fitted force constants give no imaginary phonon.", "Its phonons' widths are on average 8.8% of their frequencies, where we trust this perturbation theory only up to 8%. Without four-phonon scattering, whose calculated rates are unsure once they are so high, the mean width would be 5.2%. The solution itself came to 1.67 W/(m K), as a mean over directions. That and the figures below may be far off, and count as no values. In our tests, crystals that were too anharmonic mostly came out at 0.4 to 0.9 times their measured conductivities, but CuI at 4 times. The force constants were fitted to the forces in 118 randomly displaced supercells, with Born charges found by perturbation theory with r²SCAN.", "By direction, the solution came to 1.72 W/(m K) in the plane of a and b, and 1.59 along c.", "The heat capacity is 2.71 MJ/(m³ K). In displacements as large as classical thermal motion's, the cubic forces are 30% of the harmonic ones. The strongest bonds set that figure, which says little of a loosely held atom. Over all the modes, most of which carry little heat, the phonons' widths are on average 8.8% of their frequencies, and would be 5.2% without four-phonon scattering. Four-phonon collisions make 29% of the scattering of those that carry the heat.", "Half of the heat is carried by phonons below 89 cm⁻¹, and nine tenths below 482, in a spectrum that reaches 1820 and whose widest gap runs from 954 to 1688. Half is carried by free paths of over 2.6 nm, in modes that hold 2.3% of the heat capacity. Half is carried by phonons that are faster than 3.0 km/s, and half by those that live longer than 0.90 ps. These medians follow whichever modes still carry the heat, so more scattering can raise them.", "By frequency, in steps of 100 cm⁻¹ from zero, the shares of the heat are 57, 29, 0, 0, 4, 4 and 2%, with 4% above 700. By branch, counted from the lowest at each wavevector, the first 6 carry 20, 21, 23, 2, 5 and 4%, and the other 30 together 25%.", "These are the 8 modes with the largest shares of the heat on this mesh of 810 wavevectors, each with its number of equivalent wavevectors, its frequency, speed and lifetime, and their joint share: branch 3 at q = (1/9, 0, 0), ×4, 43 cm⁻¹, 5.8 km/s, 4.0 ps, 4.0%; branch 3 at q = (1/9, 0, 1/5), ×8, 52 cm⁻¹, 5.4 km/s, 2.2 ps, 3.1%; branch 2 at q = (1/9, 1/9, 0), ×4, 35 cm⁻¹, 3.6 km/s, 7.2 ps, 2.3%; branch 1 at q = (1/9, 0, 1/5), ×8, 30 cm⁻¹, 3.1 km/s, 4.2 ps, 1.9%; branch 3 at q = (0, 0, 1/5), ×2, 30 cm⁻¹, 5.0 km/s, 6.7 ps, 1.9%; branch 2 at q = (1/9, 0, 0), ×4, 25 cm⁻¹, 3.8 km/s, 3.9 ps, 1.7%; branch 1 at q = (1/9, 0, 0), ×4, 24 cm⁻¹, 3.2 km/s, 5.3 ps, 1.6%; branch 2 at q = (1/9, 0, 1/5), ×8, 33 cm⁻¹, 3.5 km/s, 2.6 ps, 1.6%. The modes nearest Γ also stand for the longer waves that the mesh misses, so their shares, and those of the lowest frequencies, depend on the mesh. The four-phonon rates are sampled at random, so the lifetime and share of a mode that is scattered mostly that way can be far off.", "It would be 40% higher without four-phonon scattering, the same with one isotope of each element, and 1% lower by relaxation times, which treat every collision as resisting the flow. Tunnelling between modes gives 39% of it, or 0.66 W/(m K), which is left out of the shares of the heat above. Our own correction for the longest sound waves, which phono3py's mesh samples poorly, gives 6% of the conductivity. In grains of 100 nm, whose walls scatter every phonon, it is 1.61 W/(m K), or 96% as much. That includes 0.66 W/(m K) of tunnelling, which was calculated again with the walls' scattering added to the modes' widths. Of the heat in those grains, tunnelling aside, half is carried below 93 cm⁻¹ and nine tenths below 498, and the lowest three branches carry 62%. With tunnelling, the conductivity within such a grain is 1.65 W/(m K) along a, 1.65 along b and 1.54 along c. Tunnelling isn't calculated again for the mean values without four-phonon scattering and with one isotope of each element, but is held at 0.66 W/(m K).", "By the fitted force constants, the lowest optical mode at Γ is 128 cm⁻¹, moving the atoms mostly perpendicular to c, with 90% of its kinetic energy on Na; and the lowest mode of the waves that double the cell, at the zone-boundary point q = (0, 0, 1), is 80 cm⁻¹, moving the atoms mostly perpendicular to c, with 57% of its kinetic energy on Na and 38% on Al. A mode can be low because its atoms are heavy, so these shares needn't show which atom is held most loosely.", "At 600 K its phonons are strongly damped. Heat then also shifts their frequencies, which is left out, and can change the value by a third or more. Hydrogen's zero-point motion is large, and its effect on the force constants is left out. In our test, r²SCAN gave LiH 1.5 times its measured conductivity, and NaH 3 times a pressed pellet's.", "A separate calculation of its harmonic spectrum, by frozen waves, found no imaginary mode at its own wavevectors.", "The remaining notes are on the crystal's structure and ground state.", "Its volume ends 5% smaller than in the measured structure from which it began, which is beyond the usual error.", "Only estimates put some other structures of this formula higher, so one may still be lower. They rest partly on a stored DFT result in the DFT code's r²SCAN, and partly on structures that a learned potential relaxed, and DFT didn't."]}, "run_times": {"this_property": ["Drawing of randomly displaced supercells: 2 s on 4 vCPUs (AMD EPYC).", "r²SCAN single point, 96 runs: from 4 s (48 atoms, 12 k-points) to 10 s (60 atoms, 24 k-points) on 16 vCPUs (AMD EPYC), summing to 9.9 min.", "r²SCAN single point, 26 runs (36 atoms): from 8 s (16 k-points) to 11 s (18 k-points) on 4 vCPUs (AMD EPYC), summing to 4.1 min.", "r²SCAN DFPT permittivity and Born charges with their ground state (12 atoms, 75 k-points, further k-points of its own for the field's response): 8 s on 4 vCPUs (Intel Xeon Platinum 8259CL).", "phono3py and FourPhonon, phonon Boltzmann transport with three-phonon scattering and randomly sampled four-phonon processes, after a fit of force constants to given forces (12 atoms, 810 three-phonon q-points): 3.5 min on 16 vCPUs (Intel Xeon).", "Together these used 3.9 vCPU-hours."]}}